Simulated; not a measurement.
{"formula": "YWN3", "space_group": "C2/c", "property": "point defect", "of": {"defect": "Tm on Y's site", "site": ["Y", "4e", 0, 0.0893, 0.25]}, "method": {"name": "r²SCAN supercell at one k-point, searched from several starting structures in PBEsol, corrected for its size, and set against HSE06's band edges, with the 4f electrons of Tm held in the core, as many as Tm³⁺ has", "program": "VASP 6.6.1, with our DFT code for the band edges and the permittivity, and pydefect 0.10.1 for the correction", "known_error": "This sort of defect wasn't checked systematically, but donors' levels deeper than 0.1 eV were 0.4 eV from measured ones on average, and anion vacancies' 0.6 eV; any level at which the 4f shell of Tm gains or loses an electron is missing, and so is any charge that needs one, and localised holes were up to 0.8 eV too deep; formation energies were 0.5 eV off for Schottky and Frenkel pairs, nearly all in halides, and a like calculation of neutral oxygen vacancies was 0.8 eV off."}, "notes": ["The 4f electrons of Tm are held in the core, so any band edge, level or trapping that they would bring is left out.", "N₂ is taken as no richer than at 1000 K and 1 bar, and all else is at 0 K.", "The remaining notes are on the crystal's structure and ground state.", "The gap in r²SCAN is typically 20 to 30% too narrow, by our tests."], "caution": "Some of these results are doubtful; see the notes after them.", "values": {"host_band_gap_eV": 3.38, "stable_charges": [1, 0], "transition_levels": [{"charges": "+1/0", "above_valence_band_eV": 0.01, "below_conduction_band_eV": 3.37}], "formation_energy_with_fermi_level_at_valence_band_top_eV": {"+2": 0.46, "+1": 0.1, "0": 0.1}, "formation_energy_with_fermi_level_in_mid_gap_eV": 0.1, "growth_for_these_energies": {"favours_the_defect": "most", "chemical_potentials_from_elements_at_0_K_eV": {"Tm": -3.24, "Y": -2.95}, "in_equilibrium_with": ["N₂ gas at 1000 K and 1 bar", "elemental W", "solid TmN from the Materials Project"]}, "unpaired_electrons_outside_4f_shells": {"+1": 1, "0": 0}}, "structure": {"cell": {"a": 10.997, "b": 9.484, "c": 6.237, "beta": 111.24}, "sites": [["Y", "4e", 0, 0.0893, 0.25], ["Y", "4e", 0, 0.7059, 0.25], ["W", "8f", 0.2091, 0.4093, 0.2321], ["N", "8f", 0.1112, 0.1097, 0.6535], ["N", "8f", 0.133, 0.2417, 0.154], ["N", "8f", 0.143, 0.5011, 0.4436]], "relaxed_in": "r²SCAN", "starting_structure": "a calculated one from the Materials Project"}, "ground_state": {"method": "r²SCAN", "program": "our DFT code", "energy_above_hull_meV_per_atom": 14, "magnetic_order": "none"}, "notes_on_the_results": {"notes": ["Charges from +4 to −2 were calculated, in a supercell of 60 atoms whose images lie 9.5 Å apart. There, at one mean-value k-point, away from Γ, VASP relaxed 24 defect structures with PBEsol, and then, with r²SCAN, the best at each charge that the defect held. A relaxation stops, often at its first step in the second functional, once it is predicted to gain under 4 meV more in the first or 8 meV in the second, and that gain is counted. One that runs out of steps may have up to 50 meV left. The size correction (after Kumagai and Oba) uses a static permittivity of 13.3 to 17.0 by axis. Of two sites it is on the one that is lowest at a charge of 0, by 0.17 eV in PBEsol. Its other charges were started only there, and on another site its levels may differ.", "Aligned by the mean electrostatic potential, HSE06's valence-band top lies 0.44 eV below r²SCAN's, and its conduction-band bottom 0.25 eV above r²SCAN's, whose gap is 2.69 eV with the supercell's settings. These values leave out spin–orbit coupling, which narrows the ground state's gap by 0.02 eV. Unless it is said below, a deep level stays put while those edges move, so its depth changes by that edge's shift.", "At the level (+1/0) the hole is localised on and around one N (one with 1 Tm, 1 W and 1 Y neighbours), though it is at the point of spreading. Its energy is taken from the orbital that it empties, in the distorted cell with that orbital filled, since r²SCAN would spread it out, and moves with the valence-band top from r²SCAN to HSE06. In our tests holes that spread this far over their neighbours came out 0.2 to 0.3 eV too deep in a cell of the usual size.", "At a charge of 0, it has 6 N at 2.26 to 2.41 Å, where Y had 6 N at 2.28 to 2.44 Å. At a charge of +1 the defect has the localised hole. 34% of its orbital is on one N, with 22% on another N nearby. The first N's bond to W, of 1.79 Å, lengthens by 0.04 Å, its bond to Tm, of 2.26 Å, lengthens by 0.06 Å, and its bond to Y, of 2.48 Å, lengthens by 0.12 Å.", "At a charge of +2 it or the atoms near it can rearrange, but the best such structure that was found misses being stable by 0.36 eV where it comes nearest: it has 6 N at 2.21 to 2.39 Å, where Y had 6 N at 2.28 to 2.44 Å, and lies 0.3 Å off the site, and one N atom has moved 1.0 Å off its site, and two N have formed a bond of 1.43 Å.", "These further numbers aren't settled. A state at a charge of +3 isn't counted, since this method can't put a further, loosely held hole on the same footing as the trapped first one. If it is counted, then by r²SCAN's own states, at +4, +3, +2, +1 and 0, without the trapped one, (+3/0) lies 0.05 eV above the valence-band top. The distortion that traps the hole costs 0.49 eV, so that its light would peak at 2.88 eV.", "At a charge of +1 the hole is no deeper than so loose a carrier can come out too deep, so it may not be localised at all. The level (+1/0) lies so near the valence-band top that the charge +1 may not be stable. An electron that might trap itself beside it wasn't sought. Only the nearest neighbours are listed, so longer bonds may be left out. HSE06 often makes so wide a gap too narrow, by a few tenths of an eV or, in the widest, by over 2 eV, so levels may lie further from one edge or both than is given, and one just inside the true gap may be missed. The edges' error also passes into the formation energies of charged states, and of those with a shallow or localised carrier.", "The remaining notes are on the crystal's structure and ground state.", "The crystal lies 14 meV per atom above another structure of this formula, one from our own calculations in space group Pnma."]}, "run_times": {"this_property": ["Our DFT code, r²SCAN single point (20 atoms, 36 k-points): 11 s on 4 vCPUs (Intel Xeon 6975P-C).", "Our DFT code, HSE06 single point with band energies (20 atoms, 36 k-points, bands at 7 k-points): 3.3 min on 16 vCPUs (AMD EPYC).", "Our DFT code, r²SCAN single point with band energies (20 atoms, 75 k-points, bands at 4 k-points): 19 s on 4 vCPUs (Intel Xeon Platinum 8488C).", "Our DFT code, r²SCAN DFPT Γ-point phonons, permittivity and Born charges with their ground state (20 atoms, 48 k-points, further k-points of its own for the field's response): 5 s on one H100 GPU.", "pydefect, finite-size charge corrections, 27 runs: 2 to 4 s each on 4 vCPUs (AMD EPYC), summing to 68 s.", "Its runs, timed or not, include those on the perfect crystal, and any on an element, but not those behind its hull of competing phases."]}}